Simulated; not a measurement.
{"step": "AlHI* → AlI* + H*", "face": "IrAl(110)", "about": "Part of a network of reactions for the thermal atomic layer deposition of IrAl on itself. The slab was cut from the crystal at rev-vdW-DF2's lattice (a = 3.006 Å), and is 6.5 Å thick, with its lowest 50% of atoms held and Al and Ir outermost. In rev-vdW-DF2 it had the lowest surface energy, by only 1 to 3%, of 8 endings of 5 low-index faces that aren't polar, each in its smallest cell, at chemical potentials midway between those of the film's equilibria with its two neighbouring solids. In rev-vdW-DF2's tests of this slab with Cl, CO and an adatom, a finer k-mesh than the energies' moved an energy of adsorption by up to 0.04 eV (2.2%), a wider cell (where the site was the same) by 0.02 eV (1.0%), and more held layers by 0.08 eV (4.1%), where the percentages are of those energies' mean size.", "method": "Plane-wave PAW DFT in our DFT code. rev-vdW-DF2 made the structures and vibrations, from starts that learned potentials proposed, and r²SCAN+rVV10, optB88-vdW and RPBE are single points on those structures. optB88-vdW is close kin to rev-vdW-DF2, so their agreement shows little, and RPBE has no dispersion, so it binds large fragments too weakly. A star marks what is adsorbed. Each fragment is alone in its cell on a clean face, where a film that grows is crowded and rough. Energies are electronic, with no zero-point energy unless they say so. The slab is Al32Ir32, with its lowest 32 atoms held, in a cell of 1.02 nm² by 25 Å, with a dipole correction. Its k-mesh is 2×2 shifted for structures and 3×3 for energies, which are extrapolated from a Gaussian smearing of 0.2 eV. Each energy had a search for lower electronic states. rev-vdW-DF2's also tested for a magnet, and the other methods have spin only where it found one. Wavenumbers are with the slab held still, so by the reduced mass the stretch of a bond to one of its atoms is too low, by up to about half where that atom is much the lighter. Reactants and products are each at their lowest found, and apart, from runs that aren't among those timed here. Atoms count as bonded within 1.22 times the sum of their covalent radii plus 0.1 Å, and hollows of different stacking aren't told apart.", "search": "The learned potential PET-MAD began 18 scans and 40 guesses with the bonds half made, and refined the lowest, which it also tried at 24 other places. Another learned potential climbed from 32 copies of the lowest tops. DFT tried 1 of the lowest paths, and a lower one may exist. Moves between sites and conformers are taken to be faster than the step. One calculator jumped between all these structures, which is the likely cause of any warning on its trajectory's energy.", "known_errors": ["Against 15 barriers of small molecules on Ru, Rh, Ir and NiAl, derived from measurements (three are those of functionals that match molecular beams, one of them RPBE), the mean absolute error was 0.41 eV (46% of the mean size) in rev-vdW-DF2, 0.50 (55%) in r²SCAN+rVV10, 0.35 (39%) in optB88-vdW and 0.16 (18%) in RPBE. On average rev-vdW-DF2 put the 7 from the gas 0.56 eV (77%) too low, the 5 splittings on the surface 0.29 eV (31%) too low and the 3 recombinations 0.28 eV (22%) too high. In rev-vdW-DF2, 29 differences between them of over 0.2 eV (0.87 on average) were 58% off, and 86% had the right sign. So rev-vdW-DF2 missed our pass mark (0.2 eV and 25%, with differences under 50% off and 85% right in sign). RPBE met it. Trends between faces are barely tested. No measured case had a halogen, a precursor or a large ligand, or was on Mo or a silicide.", "In all 26 whole reactions that were checked against tabulated enthalpies (of metal halides, carbonyls and RuO₄), all four methods put the way from the gaseous precursor to the film too far uphill, by a mean 1.6 to 1.9 eV a molecule (47% to 57% of the mean size). Their spread doesn't show this error, and how it's shared among the steps is unknown.", "A random 162 steps were searched again on PET-MAD alone, about three times as hard and from another seed. In rev-vdW-DF2 its top was over 0.1 eV lower (about 14% of a typical barrier) in 24, and that much higher in 11. Only 10 of the lower ones were converged saddles that lead to the products, and those were at most 0.5 eV lower.", "As a test of the program alone, VASP made r²SCAN+rVV10 single points on the same structures for 1099 steps of smaller fragments without spin. Its barriers differed from our DFT code's by a mean 0.004 eV (0.6% of their mean size), and by at most 0.03."], "outcome": "The top is a saddle that was converged on DFT's forces, with a negative curvature along its mode. DFT relaxations from its two sides gave the structures before and after it. Those could stop at 0.05 eV/Å, so either may be a shelf and no true minimum. The Al–H distance is already 2.14 Å in the minimum before this saddle, as such a bond is stretched in the reactant too.", "top_above_the_reactants_eV": {"rev-vdW-DF2": 0.12, "r²SCAN+rVV10": 0.14, "optB88-vdW": 0.14, "RPBE": 0.13, "range": "0.02 eV, 15% of their mean size (0.02 eV without RPBE)"}, "reaction_energy_eV": {"rev-vdW-DF2": -0.14, "r²SCAN+rVV10": -0.11, "optB88-vdW": -0.15, "RPBE": -0.13, "range": "0.04 eV, 30% of their mean size (0.04 eV without RPBE)", "signs": "agree"}, "rates": {"about": "By transition-state theory, at kT/h over the highest in free energy of the top and the two sides, with no tunnelling, diffusion or count of equivalent paths. Where two fragments meet, a constant is per site, and is to be multiplied by both coverages. The adsorbate's atoms vibrate harmonically on a rigid slab, with imaginary modes and those under 50 cm⁻¹ raised to that, which understates the entropy of what is loosely bound.", "°C": [200, 300, 400], "forward": {"rev-vdW-DF2_zero_point_change_to_the_top_eV": -0.05, "rev-vdW-DF2_prefactor_over_the_top_at_300_°C_per_s": "8.2e+12", "log10_rate_constant_per_s": {"rev-vdW-DF2": [12.2, 12.3, 12.5], "r²SCAN+rVV10": [12.0, 12.2, 12.3], "optB88-vdW": [12.0, 12.2, 12.3], "RPBE": [12.1, 12.3, 12.4], "range": [0.2, 0.1, 0.2], "range_without_RPBE": [0.2, 0.1, 0.2]}}, "backward": {"rev-vdW-DF2_zero_point_change_to_the_top_eV": -0.05, "rev-vdW-DF2_prefactor_over_the_top_at_300_°C_per_s": "5.9e+12", "log10_rate_constant_per_s": {"rev-vdW-DF2": [10.5, 10.9, 11.2], "r²SCAN+rVV10": [10.6, 11.0, 11.3], "optB88-vdW": [10.2, 10.7, 11.0], "RPBE": [10.5, 10.9, 11.2], "range": [0.4, 0.3, 0.3], "range_without_RPBE": [0.4, 0.3, 0.3]}}}, "in_rev-vdW-DF2": {"apart": {"AlHI*": "Al to 2 Al and 2 Ir; H to 1 Ir", "AlI*": "Al to 2 Al and 2 Ir", "H*": "H to 1 Ir"}, "along_the_path": {"before": {"eV_against_the_top_on_the_structures_mesh": -0.13, "parting_Al1–H2_Å": 2.14, "bonded": "Al to 2 Al and 2 Ir; H to 1 Ir"}, "top": {"eV_against_the_top_on_the_structures_mesh": 0.0, "parting_Al1–H2_Å": 2.92, "bonded": "Al to 2 Al and 2 Ir; H to 1 Ir"}, "after": {"eV_against_the_top_on_the_structures_mesh": -0.02, "parting_Al1–H2_Å": 3.2, "bonded": "Al to 2 Al and 2 Ir; H to 2 Ir"}}, "at_the_top": {"bonds_to_the_slab_Å": {"Al1–Ir(s)": [2.42, 2.48], "Al1–Al(s)": [2.9, 2.91], "H2–Ir(s)": [1.69]}, "own_bonds_Å": {"Al1–I3": 2.47}, "bader_charge_e": 1.0, "bader_charges_e": {"Al1": 1.82, "H2": -0.13, "I3": -0.69}, "work_function_eV": {"clean": 5.22, "with_it": 5.21}, "d_band_centre_of_the_bonded_atoms_when_clean_eV": -1.69, "largest_move_of_a_slab_atom_Å": 0.19, "wavenumbers_cm-1": "379i 16 25 107 150 202 210 468 1675", "structure_Å": "Al1 0.00 0.00 1.81; H2 -1.77 -2.22 1.11; I3 -0.08 -0.07 4.28; Al(s) 1.75 -1.33 -0.09; Al(s) -1.85 1.22 -0.09; Ir(s) 0.80 1.15 -0.16; Ir(s) -0.94 -1.33 -0.06"}}, "doubts": ["Some of these results are doubtful; see the notes after them."], "notes_on_the_results": {"doubts": ["AlHI* is 0.65 eV higher in rev-vdW-DF2 in the lowest pose found with no bond past the usual limit."]}, "run_times": ["a search for a fragment's poses with the learned potential PET-MAD (67 atoms): 94 s on 16 vCPUs (AMD EPYC).", "a search for a step's saddles with the learned potential PET-MAD (67 atoms): 434 s on 16 vCPUs (Intel Xeon).", "rev-vdW-DF2 search for a saddle and its ends in our DFT code, with the learned potential PET-MAD choosing the steps, 2 runs (67 atoms): 187 to 487 s each on 16 vCPUs (Intel Xeon).", "rev-vdW-DF2 relaxation of a slab in our DFT code (64 atoms): 18 s on 16 vCPUs (AMD EPYC).", "rev-vdW-DF2 single point on a slab in our DFT code, with a search for lower electronic states, 3 runs (64 to 67 atoms): 13 to 439 s each on 16 vCPUs (AMD EPYC, Intel Xeon).", "r²SCAN+rVV10 single point on a slab in our DFT code, with a search for lower electronic states, 2 runs (64 to 67 atoms): 79 to 86 s each on 16 vCPUs (AMD EPYC).", "optB88-vdW single point on a slab in our DFT code, with a search for lower electronic states, 2 runs (64 to 67 atoms): 30 to 134 s each on 16 vCPUs (AMD EPYC, Intel Xeon).", "RPBE single point on a slab in our DFT code, with a search for lower electronic states, 2 runs (64 to 67 atoms): 19 to 47 s each on 16 vCPUs (AMD EPYC).", "searches for saddles and their ends with a learned potential, and not DFT (67 atoms): 11 s on one shared H100.", "rev-vdW-DF2 force constants of an adsorbate by finite differences in our DFT code (67 atoms): 163 s on 16 vCPUs (AMD EPYC)."]}